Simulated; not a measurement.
{"property": "capture of carriers at a defect's level", "host": "β-Ga₂O₃", "formula": "Ga2O3", "space_group": "C2/m", "defect": "Zn on a site of Ga next to a vacancy of O", "symbol": "Zn_Ga–v_O", "level": "(+1/0)", "lies_on": "site 1 of O's 3 kinds (3 Ga at a mean 1.91 Å in the crystal) and site 2 of Ga's 2 kinds (6 O at a mean 2.00 Å in the crystal)", "method": "Every value is calculated by DFT, and not measured, in our plane-wave PAW DFT code. Each is under its method's name: the screened hybrid HSE06; DD-r²SCAN, which is r²SCAN with a share of 1/ε∞ = 0.265 of unscreened exact exchange; the middle-range hybrid HISS; or plain r²SCAN, whose gap is too narrow. The cell has 170 sites, on r²SCAN's lattice, with one mean-value k-point and smooth cutoffs centred on 510 eV (HSE06 and HISS) and 540 eV (DD-r²SCAN and r²SCAN). Each charge's start came from a search of many sites, shapes and spins in r²SCAN and HSE06, on an earlier build. HSE06 relaxed those starts. To find two states that a downhill path joins, one charge's structure is then given the other charge and relaxed. Each method relaxed both states at those spins, and followed each along the line through the minima, with closed shells kept unpolarised. Lower electronic states were searched for at both minima's structures, and not at the other points. The points take a looser SCF tolerance than the default, which moved a test's energy by under 0.2 meV. Where the carrier leaves its orbital on the defect, the difference of the two curves is extended as a straight line. Levels have Kumagai and Oba's correction (Phys. Rev. B 89, 195205), and count from that method's own band edges. The ions beyond the cell are added, as a second vibration that a point charge displaces, to the relaxation energies, Huang–Rhys factors, light, barriers and cross-sections. Cross-sections follow Alkauskas, Yan and Van de Walle (Phys. Rev. B 90, 075202), on each method's anharmonic curves. All take HSE06's electron–phonon coupling with the bands within 26 meV of the edge, uncorrected for the cell's charge, and a point charge's Sommerfeld factor at HSE06's harmonic mean mass. That analysis is by our own code. There is no spin–orbit coupling, dispersion term, vibrational entropy or narrowing of the gap by vibrations.", "lab_check": {"result": "This kind missed most of the marks that were set before it was compared with measurements. Only its levels passed. The figures are HSE06's, mostly for Si, Ge and GaN, and no gate oxide or silicon nitride was checked.", "levels": "Passed in HSE06 and DD-r²SCAN, and missed in the other two. 55 of 57 were found, and missed by 0.13 eV on average (10% of the gap), and by up to 0.67. DD-r²SCAN's missed by 0.13, HISS's by 0.18 and r²SCAN's by 0.28. Differences within a host missed by 0.14 eV, which is 90% of their mean size, though those over 0.2 eV had the right sign in 93% of pairs. The only three in oxides (Ga₂O₃ and ZnO) were all about 0.4 eV too shallow (34 to 71% of their depth). HSE06's gaps of GaN and AlN are 8% too narrow, and the other hybrids' 5 to 16% too wide. Oxides' gaps may be further off.", "relaxation_energies": "Missed. 20 were too large by 0.17 eV on average (53% of the measured mean), as an offset and not a factor, and the other hybrids' were larger still. In GaN about 0.07 eV of that comes from how the measured ones are defined. Changes within a host were good to 28%, and those over 0.1 eV had the right sign in 96% of pairs. Ten phonon energies were 37% too low, largely as they leave out the ions beyond the cell.", "light": "Missed. All 16 energies were too low, by 0.45 eV on average (17%; DD-r²SCAN's missed by 12% and HISS's by 11%) and by up to 1.3 in ZnO, though changes over 0.2 eV within a host all had the right sign. Ten widths in GaN were within 11% on average, but their order was unreliable.", "cross_sections": "Missed badly. 30 of 44 got a value. The 16 that release under three times their relaxation energy were off by a median factor of 10, and by up to 10⁵. The other 14 were off by a median factor of about 6,000, and by up to 10¹⁰ or more, nearly all too low, as were all 7 at attractive centres.", "barriers": "Missed. The cross-sections' own had a value for only 11, which missed by 0.02 eV on average, or as much as their size. Of the 16 classical barriers on the curves, 8 were under 0.1 eV, and the rest were 0.12 to 2.3 eV. So a high barrier or a small cross-section here doesn't show that the real capture is slow."}, "known_error": "A random sample, of 69 levels of 25 defects, was repeated in HSE06 in a cell about twice as large, at one k-point. In gaps over 2 eV the levels moved by 0.3% of the gap on average, the relaxation energies by 1.5% of their mean and the barriers by 5% of theirs. In narrower gaps those were 1.3%, 7% and 27%, the last mostly in a few cases. Cross-sections typically moved under twofold, but at worst by over 10⁵ (in Ge). By the later, fuller set of those repeats, about one in nine distances between the minima, and one in seven Huang–Rhys factors, moved by 10% or more. Searching 26 crossings in all coordinates changed their barriers by about 20% of their mean, and lowered 5 by over 0.1 eV. In a small cell, VASP's HSE06 repeated 172 sums of the two relaxation energies to 0.3% of their mean in the wider gaps, and to 0.5% in the narrower. In one more it ended in another electronic state, and was 55% higher. A barrier that rests on an extended curve is rough. Searching 61 defects again, with three times the random moves, found a lower state at 7 of their 183 stable charges (4%).", "definitions": "Q is the mass-weighted distance along the straight line from the higher charge's minimum (x = 0) to the lower's (x = 1). A charge's relaxation energy is its energy at the other's structure above its own minimum. Its phonon energy is from the cell's curvature along Q about that minimum, and its Huang–Rhys factor counts the phonons in its relaxation. A barrier on the curves is the least classical energy at which the two states meet, with the carrier at its band's edge. Tunnelling or a crossing off the line can make a real activation energy far lower, and a repulsive centre's field adds to it. Marcus's is (released − λ)²/4λ, for the mean relaxation energy λ, where the two are within twofold. A capture is inverted if it releases more than the final charge's relaxation energy. Light's energies are vertical ones, between the level and that band's edge. They're given where they lie in the gap and both charges keep the carrier on the defect, and don't show that it glows. A width is at half height, for a Gaussian. It takes one vibration along the line for all those in the cell, and so is narrower than they would give wherever soft and stiff ones both take part. A cross-section is for direct capture by many phonons alone, into one final structure, and is the coefficient over √(3kT/m), with the density-of-states mass. It leaves out capture through excited or hydrogen-like states, other vibrations, Auger capture and light, so a real one can be far larger. The carrier is taken to be in its band, though many oxides trap holes by themselves. A host's atom between the sites, with an empty site beside it, has sometimes just swung aside by about 1 Å, with its bonds whole. A small v is a vacancy.", "notes_with_values_in_HSE06_unless_they_name_another_method": ["In this host HSE06 traps a hole with no defect, about 0.24 eV from its band's edge. So a defect binds one only by as much as its level is deeper than that.", "Some of these results are doubtful; see the notes after them."], "band_gap_eV": {"HSE06": 4.21, "DD-r²SCAN": 5.54, "HISS": 5.39, "r²SCAN": 3.02}, "level_above_valence_band_eV": {"HSE06": 3.41, "DD-r²SCAN": 4.1, "HISS": 4.13, "r²SCAN": 2.42}, "distance_between_the_minima_u½Å": {"HSE06": 8.96, "DD-r²SCAN": 8.47, "HISS": 7.88, "r²SCAN": 9.14}, "longest_move_of_an_atom_Å": {"HSE06": 1.01, "DD-r²SCAN": 0.96, "HISS": 0.89, "r²SCAN": 1.03}, "part_of_each_relaxation_energy_from_ions_beyond_the_cell_eV": 0.3, "states": [{"charge": 1, "net_spin_μB": 0, "structure_in_HSE06": "One Zn lies on a 6-fold site of Ga, with 5 O at 1.95 to 2.16 Å. A 3-fold site of O is empty, 2.15 Å from the Zn. Of the host's other atoms, these have drawn together: Ga–Ga from 3.61 to 2.78 Å.", "relaxation_energy_eV": {"HSE06": 1.8, "DD-r²SCAN": 1.89, "HISS": 1.94, "r²SCAN": 1.63}, "phonon_energy_meV": {"HSE06": 16, "DD-r²SCAN": 16, "HISS": 16, "r²SCAN": 16}, "Huang_Rhys_factor": {"HSE06": 97.0, "DD-r²SCAN": 100.0, "HISS": 110.0, "r²SCAN": 87.0}}, {"charge": 0, "net_spin_μB": 1, "structure_in_HSE06": "One Zn lies on a 6-fold site of Ga, with 5 O at 1.96 to 2.16 Å. A 3-fold site of O is empty, 2.07 Å from the Zn.", "relaxation_is_a_rough_one_from_an_extended_curve_in": "HSE06, DD-r²SCAN, HISS and r²SCAN", "relaxation_energy_eV": {"HSE06": 2.45, "DD-r²SCAN": 2.17, "HISS": 2.23, "r²SCAN": 2.26}, "phonon_energy_meV": {"HSE06": 23, "DD-r²SCAN": 24, "HISS": 24, "r²SCAN": 22}, "Huang_Rhys_factor": {"HSE06": 98.0, "DD-r²SCAN": 83.0, "HISS": 84.0, "r²SCAN": 92.0}}], "electron_capture": {"reaction": "Zn_Ga–v_O(+1) + e⁻ → Zn_Ga–v_O(0)", "centre": "attractive", "energy_released_eV": {"HSE06": 0.79, "DD-r²SCAN": 1.44, "HISS": 1.26, "r²SCAN": 0.6}, "barrier_rests_on_an_extended_curve_in": "HSE06, DD-r²SCAN, HISS and r²SCAN", "Marcus's_barrier_eV": {"HSE06": 0.21, "DD-r²SCAN": 0.04, "HISS": 0.08, "r²SCAN": 0.23}, "absorbed_light_that_frees_the_carrier_eV": {"HSE06": 2.6, "DD-r²SCAN": 3.33, "HISS": 3.2, "r²SCAN": 2.23}, "doubts_on_the_cross_section": "An attractive centre often captures much faster through its hydrogen-like states. A value over 1.6e-13 cm² passes what s-wave scattering allows at 300 K, so it only shows that the capture is very fast.", "direct_multiphonon_cross_section_at_300_K_cm²": {"HSE06": 4.3e-17, "DD-r²SCAN": 2e-13, "HISS": 3.2e-14, "r²SCAN": 1e-17}, "its_range_among_the_hybrids_in_decades": 3.7, "in_HSE06": {"coupling_eV_per_u½Å": 0.12, "coupling_taken_at": "Zn_Ga–v_O(0)", "Sommerfeld_factor_at_300_K": 7.7, "coefficient_at_300_K_cm³_per_s": 9.6e-10, "cross_section_cm²": {"150 K": 7.2e-21, "450 K": 8.5e-16}, "its_activation_energy_near_300_K_eV": 0.23}}, "hole_capture": {"reaction": "Zn_Ga–v_O(0) + h⁺ → Zn_Ga–v_O(+1)", "centre": "neutral", "energy_released_eV": {"HSE06": 3.41, "DD-r²SCAN": 4.1, "HISS": 4.13, "r²SCAN": 2.42}, "Marcus's_barrier_eV": {"HSE06": 0.2, "DD-r²SCAN": 0.53, "HISS": 0.5, "r²SCAN": 0.03}, "emitted_light_eV": {"HSE06": 1.61, "DD-r²SCAN": 2.21, "HISS": 2.19, "r²SCAN": 0.79}, "its_width_at_0_K_eV": {"HSE06": 0.48, "DD-r²SCAN": 0.5, "HISS": 0.51, "r²SCAN": 0.45}, "doubts_on_the_cross_section": "The coupling along the line is very weak, as it is where symmetry forbids it, so other vibrations, or a band just past the edge, may carry the capture. In r²SCAN the curves cross close to the minimum at which the coupling was taken, where a coupling that is linear in the move vanishes, so the cross-section may be off tenfold or more, mostly by being too small.", "direct_multiphonon_cross_section_at_300_K_cm²": {"HSE06": "under 1e-24", "DD-r²SCAN": "under 1e-24", "HISS": "under 1e-24", "r²SCAN": 4e-21}, "in_HSE06": {"coupling_eV_per_u½Å": 0.0004, "coupling_taken_at": "Zn_Ga–v_O(0)", "Sommerfeld_factor_at_300_K": 1.0}}, "agreement_between_methods": {"the_level_lies": {"in the gap's upper half": "HSE06, DD-r²SCAN, HISS and r²SCAN"}, "the_lower_barrier_on_the_curves_is": {"the electron's": "HSE06, DD-r²SCAN and HISS", "the hole's": "r²SCAN"}, "the_electron's_capture_is": {"not inverted": "HSE06, DD-r²SCAN, HISS and r²SCAN"}, "the_hole's_capture_is": {"inverted": "HSE06, DD-r²SCAN, HISS and r²SCAN"}, "range_of_λ_among_the_hybrids_as_percent_of_its_mean": 5}, "atoms_in_HSE06": {"orbital_that_takes_the_carrier": "By Löwdin's projections at x = 0.56 and one k-point, which can make like atoms differ, it has 31% on Ga2 (mostly p) and 11% on Ga1 (mostly p), and 10% on the half of the atoms that is furthest from the defect.", "bonds_and_near_distances_that_change_most_Å_from_+1_to_0": ["Ga2–Zn1 4.326 → 3.380", "Ga2–Ga1 4.435 → 3.509", "O9–Ga6 2.114 → 2.010", "Ga2–O8 1.797 → 1.883", "Ga1–Zn1 3.363 → 3.291", "Ga4–O11 2.013 → 1.942", "Ga3–O10 2.007 → 1.938", "Ga5–O12 1.773 → 1.834", "Ga2–O6 1.790 → 1.849"], "shortest_distances_between_a_vacancy's_neighbours_Å": ["Ga–Zn 3.36 → 3.29 (3.04 in the perfect crystal)", "Ga–Zn 4.33 → 3.38 (3.30 in the perfect crystal)", "Ga–Ga 4.44 → 3.51 (3.30 in the perfect crystal)"], "columns": "atom | place at x = 0, in Å from the defect's middle | move to x = 1, in Å | moments at x = 0 and 1, in μB | Bader charges likewise", "nearest_atoms": ["Zn1 | -0.21 -0.83 0.65 | 0.02 0.04 -0.08 | 0.00 0.07 | 1.37 1.34", "O1 | -2.08 -0.68 0.12 | -0.01 0.00 -0.01 | 0.00 0.01 | -1.32 -1.33", "O2 | 0.26 -2.28 -0.66 | -0.01 -0.01 -0.03 | 0.00 0.01 | -1.33 -1.33", "O3 | -0.29 -2.34 2.00 | 0.00 0.02 -0.03 | 0.00 0.00 | -1.34 -1.34", "O4 | 1.76 -0.65 1.20 | 0.01 -0.01 -0.01 | 0.00 0.01 | -1.34 -1.34", "O5 | -0.32 0.94 1.87 | 0.00 -0.01 -0.01 | 0.00 0.01 | -1.33 -1.33", "Ga1 | -0.24 2.53 0.75 | 0.03 -0.03 -0.06 | 0.00 0.07 | 2.01 1.97", "Ga2 | -0.62 0.82 -3.33 | 0.39 0.00 0.93 | 0.00 0.44 | 1.96 1.40", "O6 | -1.29 2.33 -2.63 | 0.04 0.00 -0.08 | 0.00 0.07 | -1.32 -1.32", "O7 | -1.29 -0.69 -2.65 | 0.04 0.00 -0.07 | 0.00 0.06 | -1.32 -1.32", "O8 | 1.10 0.83 -3.83 | -0.03 0.00 0.08 | 0.00 0.04 | -1.34 -1.34", "O9 | -2.92 0.84 -4.40 | -0.08 0.00 -0.05 | 0.00 0.00 | -1.36 -1.35", "Ga3 | 1.31 2.35 -5.19 | -0.07 0.00 0.06 | 0.00 0.00 | 2.05 2.05", "Ga4 | 1.31 -0.69 -5.19 | -0.07 0.00 0.05 | 0.00 0.00 | 2.05 2.05", "O10 | -0.69 2.28 -5.36 | 0.02 0.08 -0.10 | 0.00 0.00 | -1.35 -1.34", "O11 | -0.69 -0.61 -5.38 | 0.02 -0.08 -0.10 | 0.00 0.00 | -1.35 -1.34", "Ga5 | -1.76 0.84 -5.87 | 0.10 0.00 0.13 | 0.00 0.00 | 1.95 1.98", "O12 | -2.14 0.85 -7.60 | 0.04 0.00 0.08 | 0.00 0.00 | -1.33 -1.34", "Ga6 | -4.92 0.84 -5.10 | 0.03 0.00 -0.03 | 0.00 0.00 | 2.05 2.05"]}, "curves_in_HSE06": {"columns": "x | Q in u½Å | the cell's energy in eV above its own minimum, of Zn_Ga–v_O(+1) | of Zn_Ga–v_O(0). Brackets mark a point that the curve leaves out, as one charge's electrons are changing their state there or before it, and a dash one that wasn't obtained.", "points": ["-0.70 | -6.31 | 2.656 | (3.714)", "-0.56 | -5.02 | 1.447 | (2.515)", "-0.41 | -3.63 | 0.643 | (1.716)", "-0.27 | -2.41 | 0.244 | (1.316)", "0.00 | 0.00 | 0.000 | (1.050)", "0.11 | 1.00 | 0.026 | (1.047)", "0.22 | 1.99 | 0.089 | (1.048)", "0.33 | 2.99 | 0.177 | (1.008)", "0.44 | 3.98 | 0.284 | (0.888)", "0.56 | 4.98 | 0.416 | 0.689", "0.67 | 5.97 | 0.586 | 0.450", "0.78 | 6.97 | 0.813 | 0.224", "0.89 | 7.96 | 1.115 | 0.061", "1.00 | 8.96 | 1.505 | 0.000", "1.17 | 10.50 | 2.295 | 0.162", "1.33 | 11.91 | 3.203 | 0.599", "1.50 | 13.48 | 4.369 | 1.376", "1.71 | 15.29 | 5.829 | 2.548"]}, "host_crystal": {"primitive_cell_Å": ["0.0000 3.0398 0.0000", "-1.3888 0.0000 5.6410", "6.1283 -1.5199 0.0022"], "supercell_matrix": [[-2, -2, -1], [-4, 1, 0], [1, -1, -2]], "nearest_image_Å": 12.6, "means_over_directions_in_r²SCAN": {"optical_permittivity": 3.78, "static_permittivity": 11.0, "mean_longitudinal_optical_phonon_meV": 80}, "masses_of_one_band_and_valley_in_HSE06": {"electron": {"density_of_states": 0.27, "harmonic_mean": 0.27}, "hole": {"density_of_states": 3.7, "harmonic_mean": 3.6}}}, "notes_on_the_results": {"notes_with_values_in_HSE06_unless_they_name_another_method": ["This Zn_Ga–v_O(+1) lies 0.34 eV above the lowest that was found at that charge, which lies on site 1 of Ga's 2 kinds (4 O at a mean 1.84 Å in the crystal) and site 1 of O's 3 kinds (3 Ga at a mean 1.91 Å in the crystal). The level between the two charges' lowest states, which needs a change of site, is at 3.75 eV from the valence band's edge.", "Zn_Ga–v_O(0) is never the lowest charge (a negative U), by at least 0.59 eV: +1 and -1 are equal at 3.16 eV from the valence band's edge, though their lowest states and its own aren't all on one kind of site.", "In HSE06, DD-r²SCAN, HISS and r²SCAN an atom moves by over 0.6 Å, so one straight vibration describes the change only roughly."]}, "run_times": ["HSE06 relaxation and search for lower electronic states in our DFT code, 4 runs (169 atoms): 20 to 33 s each on one H100.", "HSE06 in our DFT code: both charges' relaxations, the points of both curves, and the searches for lower electronic states (169 atoms): 226 s on one H100.", "HSE06 relaxation of the perfect supercell, and band edges in the primitive cell, in our DFT code (170 atoms): 19 s on one H200.", "HSE06 electron–phonon couplings with the band edges in our DFT code (169 atoms): 113 s on one H100.", "DD-r²SCAN in our DFT code: both charges' relaxations, the points of both curves, and the searches for lower electronic states (169 atoms): 283 s on one H100.", "DD-r²SCAN relaxation of the perfect supercell, and band edges in the primitive cell, in our DFT code (170 atoms): 17 s on one H200.", "HISS in our DFT code: both charges' relaxations, the points of both curves, and the searches for lower electronic states (169 atoms): 282 s on one H100.", "HISS relaxation of the perfect supercell, and band edges in the primitive cell, in our DFT code (170 atoms): 51 s on one H200.", "r²SCAN in our DFT code: both charges' relaxations, the points of both curves, and the searches for lower electronic states (169 atoms): 1,106 s on 32 vCPUs (Intel Xeon 6975P-C).", "r²SCAN relaxation of the perfect supercell, and band edges in the primitive cell, in our DFT code (170 atoms): 20 s on 32 vCPUs (AMD EPYC)."]}